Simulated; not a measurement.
{"formula": "BaFe2Nb2O9", "space_group": "Fmm2", "property": "spontaneous polarisation and its reversal", "method": {"name": "r²SCAN+U (U = 2.5 eV on Fe), by the Berry phase along a path from a relaxed non-polar structure, at 0 K", "program": "The DFT code, with our own scripts for that structure, the path, the branch and the barrier", "known_error": "In our tests on 22 ferroelectric phases, the polarisation at 0 K was typically 28% from the one measured at finite temperature and usually too high, by half or more in all five with barriers under 5 meV per atom. At worst it was 6.6 times the measured one in SrBi₂Ta₂O₉ and 3.5 times in Sn₂P₂S₆, or 1.9 and 2.3 times other published values, which we took up only after seeing those misses. No measurement tests the barrier or the field."}, "notes": ["The polarisation is the change from the reference, a non-polar structure halfway to the reversed crystal, on the one branch that the Berry phase follows over 5 points of a path from there to the crystal, which are interpolated and not relaxed. It is the charge that this route carries, and one that moves other atoms, or turns whole molecules, can give another size or the opposite sign.", "The reference was relaxed with its symmetry held, and is given with its own axes, origin and order of sites.", "The shifts of the crystal's sites run from the reference to the crystal, and are measured from the mean of the O atoms.", "The search went on to far references, which take a large shear, or a shift of over 1.2 Å for some atom or 0.56 Å as a root mean square.", "References were sought only in the cell of the crystal's magnetic order. An antipolar order that needs a larger cell wasn't tried, and could lie far lower, even below the crystal.", "The remaining notes are on the crystal's structure and ground state.", "In our tests on oxides, the gap in r²SCAN with a U missed measured ones by 0.5 eV on average, and was about as often too wide as too narrow.", "r²SCAN+U can choose the wrong magnetic order, or give one to a crystal that really has none."], "caution": "Some of these results are doubtful; see the notes after them.", "values": {"spontaneous_polarisation_μC_per_cm2": 9.4, "switching_barrier_upper_bound_meV_per_atom": 0.1, "polar_well_depth_upper_bound_meV_per_atom": 0.1, "ideal_switching_field_upper_bound_MV_per_cm": null, "its_components_along_the_axes_μC_per_cm2": {"c": 9.4}, "quanta_between_branches_μC_per_cm2": {"c": 44.4}, "shifts_along_the_polarisation_Å": {"Ba": 0.03, "Fe": 0.0, "Nb": 0.06, "O1": 0.01, "O2": 0.0, "O3": 0.0, "O4": 0.0}, "reference_band_gap_eV": 1.7, "reference_energy_above_the_crystal_meV_per_atom": 0.1, "reference_structure": {"space_group": "I4/mmm", "cell": {"a": 3.917, "c": 26.08}, "sites": [["Ba", "2a", 0, 0, 0], ["Fe", "4e", 0, 0, 0.2746], ["Nb", "4e", 0, 0, 0.416], ["O", "2b", 0, 0, 0.5], ["O", "4d", 0, 0.5, 0.25], ["O", "4e", 0, 0, 0.3434], ["O", "8g", 0, 0.5, 0.0763]]}}, "structure": {"cell": {"a": 5.538, "b": 26.069, "c": 5.547}, "sites": [["Ba", "4a", 0, 0, 0], ["Fe", "8c", 0, 0.2254, 0.494], ["Nb", "8c", 0, 0.084, 0.5062], ["O", "4a", 0, 0, 0.497], ["O", "8b", 0.25, 0.25, 0.244], ["O", "8c", 0, 0.1566, 0.4954], ["O", "16e", 0.2488, 0.0764, 0.2439]], "relaxed_in": "r²SCAN+U (U = 2.5 eV on Fe)", "starting_structure": "a calculated one from the Alexandria database"}, "ground_state": {"method": "r²SCAN+U", "program": "dft", "energy_above_hull_meV_per_atom": 107, "magnetic_order": "antiferromagnetic"}, "notes_on_the_results": {"notes": ["The energy hardly changes along the path, so the calculation can't tell whether the crystal is polar at all.", "No switching field is given, since the path doesn't rise clearly above the crystal.", "The path has a gap at every point that was calculated.", "A far one, in space group Fmmm, lies 512 meV per atom above the crystal. It gives no polarisation, since it came out with no gap, or one under 0.15 eV, which in a magnet may be a failing of the calculation.", "The remaining notes are on the crystal's structure and ground state.", "The crystal's structure is within 0.1 Å of space group I4/mmm."]}, "run_times": {"this_property": ["r²SCAN+U relaxation, 4 runs (28 atoms, spin-polarised): from 17 s (20 k-points, 4 steps) to 3.2 min (128 k-points, 6 steps) on 16 vCPUs, summing to 5.0 min.", "r²SCAN+U single point (28 atoms, 100 k-points, spin-polarised): 16 s on 16 vCPUs (AMD EPYC).", "r²SCAN+U single point with band energies, 2 runs (28 atoms, 100 k-points, spin-polarised): 18 s (bands at 8 k-points) and 30 s (bands at 45 k-points) on 16 vCPUs (AMD EPYC).", "r²SCAN+U single point with Berry-phase polarisation, 5 runs (28 atoms, 5×5×5 k-mesh, spin-polarised): 24 to 30 s each on 16 vCPUs (AMD EPYC), summing to 2.1 min.", "r²SCAN+U relaxation, unconverged (28 atoms, 20 k-points, spin-polarised, 31 steps): 2.4 min on 16 vCPUs (AMD EPYC).", "Together these used 2.8 vCPU-hours."]}}